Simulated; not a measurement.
{"series": "TiCpCl2* + AlH(CH3)2Cl* → TiHCpCl2* + Al(CH3)2Cl* (Cp is cyclopentadienyl, C5H5), on the clean faces of conductors", "what_changes": "the face", "about": "These values are gathered from the members' own records, and the series may have further members that aren't given here. A pair of members is compared in the methods that have both. The methods disagree on it if two put it in opposite orders, each by more than any stated margin, and it's otherwise too close to tell if one is within that margin. Signs are counted likewise. A percentage is null where the mean size is within the margin. Agreement between methods doesn't show that they're right.", "quantities": [{"quantity": "the reaction's energy, in eV", "methods_and_checks": ["Plane-wave PAW DFT. rev-vdW-DF2 made the structures and vibrations, from starts that learned potentials proposed, and r²SCAN+rVV10, optB88-vdW and RPBE are single points on those structures. optB88-vdW is close kin to rev-vdW-DF2, so their agreement shows little, and RPBE has no dispersion, so it binds large fragments too weakly. A star marks what is adsorbed. Each fragment is alone in its cell on a clean face, where a film that grows is crowded and rough. Energies are electronic, with no zero-point energy unless they say so. Against 9 binding energies of H, O and small molecules on Ru, Rh and Ir, derived from measurements, the mean absolute error was 0.33 eV (29% of the mean size) in rev-vdW-DF2, 0.49 (43%) in r²SCAN+rVV10, 0.33 (29%) in optB88-vdW and 0.29 (25%) in RPBE. In rev-vdW-DF2, all of them were too strong. RPBE's error is mostly that of NH₃ and two alkanes, which it binds too weakly or not at all. In rev-vdW-DF2, 7 differences between them of over 0.2 eV (0.61 on average) were 25% off, and 100% had the right sign. So rev-vdW-DF2 missed our pass mark (0.2 eV and 25%, with differences under 50% off and 85% right in sign). Trends between faces are barely tested. No measured case had a halogen, a precursor or a large ligand, or was on Mo or a compound. In all 26 whole reactions that were checked against tabulated enthalpies (of metal halides, carbonyls and RuO₄), all four methods put the way from the gaseous precursor to the film too far uphill, by a mean 1.6 to 1.9 eV a molecule (47% to 57% of the mean size). Their spread doesn't show this error, and how it's shared among the steps is unknown."], "members": [{"member": "Al₃Ti(110)", "note": "TiCpCl2* has a moment in r²SCAN+rVV10 that differs from rev-vdW-DF2's by over 2 μB, so that energy may include the slab's own magnetism. TiHCpCl2* has a moment in r²SCAN+rVV10 that differs from rev-vdW-DF2's by over 2 μB, so that energy may include the slab's own magnetism.", "rev-vdW-DF2": 0.06, "r²SCAN+rVV10": 0.2, "optB88-vdW": 0.08, "RPBE": 0.06}, {"member": "γ-TiAl(110)", "note": "TiCpCl2* has a moment, but r²SCAN+rVV10 would make the whole slab a magnet. So that method ran without spin, and its energy includes rev-vdW-DF2's change with spin, of -0.02 eV. TiCpCl2* has a moment in RPBE that differs from rev-vdW-DF2's by over 2 μB, so that energy may include the slab's own magnetism. AlH(CH3)2Cl* is 0.19 eV higher in rev-vdW-DF2 in the lowest pose found with no bond past the usual limit. TiHCpCl2* has a moment, but r²SCAN+rVV10 would make the whole slab a magnet. So that method ran without spin, and its energy includes rev-vdW-DF2's change with spin, of -0.06 eV. TiHCpCl2* has a moment in RPBE that differs from rev-vdW-DF2's by over 2 μB, so that energy may include the slab's own magnetism.", "rev-vdW-DF2": -0.22, "r²SCAN+rVV10": -0.19, "optB88-vdW": -0.26, "RPBE": -0.29}], "agreement": {"margin": 0.05, "all methods but RPBE": {"on_each_member's_sign": {"agree": 2, "disagree": 0}, "on_each_pair's_order": {"agree": 1, "disagree": 0}}, "all methods": {"on_each_member's_sign": {"agree": 2, "disagree": 0}, "on_each_pair's_order": {"agree": 1, "disagree": 0}}, "r²SCAN+rVV10 against rev-vdW-DF2": {"on_each_member's_sign": {"agree": 2, "disagree": 0}, "on_each_pair's_order": {"agree": 1, "disagree": 0}, "mean_difference": 0.085, "mean_absolute_difference_as_percent_of_the_mean_size": 60.7, "mean_absolute_difference_in_changes_between_members_as_percent_of_their_mean_size": 39.3}, "optB88-vdW against rev-vdW-DF2": {"on_each_member's_sign": {"agree": 2, "disagree": 0}, "on_each_pair's_order": {"agree": 1, "disagree": 0}, "mean_difference": -0.01, "mean_absolute_difference_as_percent_of_the_mean_size": 21.4, "mean_absolute_difference_in_changes_between_members_as_percent_of_their_mean_size": 21.4}, "RPBE against rev-vdW-DF2": {"on_each_member's_sign": {"agree": 2, "disagree": 0}, "on_each_pair's_order": {"agree": 1, "disagree": 0}, "mean_difference": -0.035, "mean_absolute_difference_as_percent_of_the_mean_size": 25.0, "mean_absolute_difference_in_changes_between_members_as_percent_of_their_mean_size": 25.0}}}]}